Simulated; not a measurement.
{"formula": "Tl2SnF4", "space_group": "P2_1/m", "property": "refractive index and optical absorption", "method": {"name": "r²SCAN by independent particles, moved to HSE06's gap, without excitons, local fields, phonons or spin–orbit coupling", "program": "dft", "known_error": "In our tests on 54 crystals with direct gaps over 1.2 eV, it missed the refractive index measured below the gap by 3% on average, while Abbe numbers were about a quarter too high, and absorption near the edge was often only half the measured."}, "notes": ["If p, d or f levels of Tl form a band edge, spin–orbit coupling mixes them, which can shrink the spread between polarisations.", "The onsets share the error of HSE06's gap. In our tests on 150 semiconductors to which it gave 1 to 4 eV, HSE06 missed the measured gap by 0.3 eV on average, and was up to about 1 eV too narrow in ionic ones.", "In our tests on five halides of Tl or Pb, HSE06's gap with the coupling was 0.4 to 1.0 eV narrower than the measured one.", "Coordinates of k are in the reciprocal axes of the conventional cell.", "The remaining notes are on the crystal's structure and ground state.", "Without spin–orbit coupling, the gap in r²SCAN of a halide of Tl or Pb is typically about 10% too narrow."], "structure": {"cell": {"a": 6.515, "b": 6.106, "c": 7.936, "beta": 115.44}, "sites": [["Tl", "2e", 0.1066, 0.25, 0.1611], ["Tl", "2e", 0.7581, 0.25, 0.5137], ["Sn", "2e", 0.3958, 0.25, 0.8444], ["F", "2e", 0.3387, 0.25, 0.571], ["F", "2e", 0.7602, 0.25, 0.8512], ["F", "4f", 0.1294, 0.0136, 0.74]], "relaxed_in": "r²SCAN", "starting_structure": "a calculated one from the Alexandria database"}, "values": {"refractive_index_at_long_wavelengths": 1.97, "electronic_permittivity": 3.89, "refractive_index_at_589_nm": 2.07, "refractive_index_at_589_nm_by_polarisation": {"at 53° from c": 2.0, "at 28° from a": 2.05, "along b": 2.16}, "birefringence_at_long_wavelengths": 0.086, "birefringence_at_589_nm": 0.156, "abbe_number": 12, "onset_of_direct_absorption_at_1_per_μm_eV": 3.38, "onset_above_band_gap_eV": 0.21, "onset_of_direct_absorption_at_10_per_μm_eV": 3.41, "direct_absorption_at_589_nm_per_μm": 0, "efficiency_of_an_ideal_solar_cell_0.5_μm_thick_by_direct_absorption_percent": 1.7}, "ground_state": {"method": "r²SCAN", "program": "dft", "energy_above_hull_meV_per_atom": 43, "magnetic_order": "none"}, "notes_on_the_results": {"notes": ["Every transition is moved up by 0.55 eV, which makes the least direct gap 3.38 eV, as in HSE06. The band gap in HSE06 is 3.17 eV, and without phonons nothing is absorbed between the two.", "The transition across r²SCAN's least direct gap, at a point near k = (0.28, 0, −0.33), is allowed: its Kane energy 2|p|²/m is 2.36 eV, as a mean over polarisations.", "Some polarisation reaches 1 per μm at 3.38 eV, and at 4.04 eV all of them do, a spread of 0.65 eV. The first polarisation lies along b and the last at 48° from a, 90° apart.", "Up to 10 eV, the mean ε₂, smoothed by 0.1 eV, has peaks of 2.9 at 3.6 eV, 4.3 at 5.4 eV, 3.8 at 6.9 eV and 3.5 at 8.2 eV.", "Sunlight (AM1.5G) offers 1.1 mA/cm² above the band gap of 3.17 eV, of which a film 500 nm thick on a mirror, with no reflection at its front, absorbs 0.6 by direct transitions. With only the radiative loss of a perfect absorber with that gap, a film's efficiency would be 1.7%."]}, "run_times": {"this_property": ["HSE06 single point with band energies (14 atoms, 36 k-points, bands at 7 k-points): 20 s on 16 vCPUs (Intel Xeon).", "r²SCAN single point with independent-particle optics (14 atoms, 72 k-points, 36-point k-mesh for the optics, 123 bands, k·p interpolation between the k-points): 67 s on 4 vCPUs (Intel Xeon).", "r²SCAN single point with independent-particle optics (14 atoms, 72 k-points, 1 k-point for the optics, 26 empty bands): 27 s on 4 vCPUs (Intel Xeon).", "Together these used 12 vCPU-minutes."]}}